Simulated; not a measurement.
{"formula": "C3HI2NS", "space_group": "P2_1/c", "property": "refractive index and optical absorption", "method": {"name": "r²SCAN+rVV10 by independent particles, moved to HSE06's gap, without excitons, local fields, phonons or spin–orbit coupling", "program": "dft", "known_error": "In our tests on three crystals of molecules or rare-gas atoms the refractive index was 6 to 9% too high, partly because their relaxed cells are denser than the measured ones."}, "notes": ["Local fields, which are strong in a molecule or a molecular ion, would lower the index most along its bonds, and can halve the birefringence. If p, d or f levels of I form a band edge, spin–orbit coupling mixes them, which can brighten a weak or forbidden transition, though not one that parity forbids.", "The onsets rest on HSE06's gap, which is too narrow in such crystals, and leave out excitons, which lower a real edge and so take back much of that error, or reverse it. In our two tests, that gap lay 0.3 and 0.4 eV above the measured edge of absorption.", "Coordinates of k are in the reciprocal axes of the conventional cell.", "The remaining notes are on the crystal's structure and ground state.", "In a crystal of molecules, the gap in r²SCAN+rVV10 was typically 35 to 45% narrower than by G₀W₀ in our tests."], "structure": {"cell": {"a": 7.27, "b": 13.461, "c": 7.842, "beta": 117.65}, "sites": [["C", "4e", 0.0781, 0.1723, 0.3337], ["C", "4e", 0.153, 0.0836, 0.307], ["C", "4e", 0.3662, 0.2277, 0.3409], ["H", "4e", 0.0666, 0.682, 0.1607], ["N", "4e", 0.1995, 0.2467, 0.8519], ["S", "4e", 0.3867, 0.1027, 0.3059], ["I", "4e", 0.0043, 0.5534, 0.7493], ["I", "4e", 0.4042, 0.674, 0.6364]], "relaxed_in": "r²SCAN+rVV10", "starting_structure": "a measured one from the Crystallography Open Database"}, "values": {"refractive_index_at_long_wavelengths": 1.99, "electronic_permittivity": 3.97, "refractive_index_at_589_nm": 2.07, "refractive_index_at_589_nm_by_polarisation": {"nearly perpendicular to the ab plane": 1.73, "at 3° from a": 2.15, "along b": 2.27}, "birefringence_at_long_wavelengths": 0.47, "birefringence_at_589_nm": 0.539, "abbe_number": 18, "onset_of_direct_absorption_at_1_per_μm_eV": 3.95, "onset_above_band_gap_eV": 0.13, "onset_of_direct_absorption_at_10_per_μm_eV": 4.11, "direct_absorption_at_589_nm_per_μm": 0, "efficiency_of_an_ideal_solar_cell_0.5_μm_thick_by_direct_absorption_percent": 0.0}, "ground_state": {"method": "r²SCAN+rVV10", "program": "dft", "energy_above_hull_meV_per_atom": 386, "magnetic_order": "none"}, "notes_on_the_results": {"notes": ["Every transition is moved up by 0.76 eV, which makes the least direct gap 3.95 eV, as in HSE06. The band gap in HSE06 is 3.83 eV, and without phonons nothing is absorbed between the two.", "The transition across r²SCAN+rVV10's least direct gap, at a point near k = (0.4, 0.16, 0.21), is weak: its Kane energy 2|p|²/m is 0.13 eV, as a mean over polarisations. The first transition at that point whose mean Kane energy is 1 eV or more lies 0.49 eV higher.", "The polarisations' onsets lie close together: their spread, from where one reaches 1 per μm to where all do, is 0.02 eV.", "Up to 11 eV, the mean ε₂, smoothed by 0.1 eV, has peaks of 3.8 at 4.4 eV, 5.4 at 6.2 eV, 5.2 at 8.5 eV and 4.9 at 9.4 eV."]}, "run_times": {"this_property": ["HSE06 single point with band energies (32 atoms, 10 k-points, bands at 10 k-points): 65 s on 32 vCPUs (Intel Xeon).", "r²SCAN+rVV10 single point with independent-particle optics (32 atoms, 32 k-points, 244 bands, k·p interpolation between the k-points): 94 s on 16 vCPUs (Intel Xeon).", "r²SCAN+rVV10 single point with independent-particle optics (32 atoms, 32 k-points, 1 k-point for the optics, 59 empty bands): 69 s on 16 vCPUs (Intel Xeon).", "Together these used 78 vCPU-minutes."]}}